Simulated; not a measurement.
{"formula": "In2CrF5", "space_group": "C2/m", "property": "magnetocrystalline anisotropy and orbital moments", "method": {"name": "r²SCAN with spin–orbit coupling, in the projected form, by second variation", "program": "dft", "known_error": "On insulators with first-row d³ or high-spin d⁵ ions in our tests, it missed the measured anisotropy by up to 0.35 meV per magnetic atom. On eight of those in the DFT code, second variation missed by up to 0.13 meV, which was half of that crystal's measured value, and gave the wrong sign for one with a tiny anisotropy. r²SCAN has no unique form for spins that can tilt. On 60 random magnets with small cells, in the DFT code but with older PAW data and coarser k-meshes, the spin–orbit part in its multicollinear form, which we trust less, differed from the projected form's by a median of 21%, and had the other sign for 6. In the projected form, second variation came within 10% of self-consistent runs for 56 of the 58 of those that had both."}, "notes": ["These values belong to the calculated collinear order, which may well not be the real one, and another order would have others.", "Spin–orbit coupling is added to the collinear state by second variation. In r²SCAN the spin moments within atomic spheres are Cr ±2.38 μB. This calculation leaves out the U, so its moments and gap differ from the ground state's. Without spin–orbit coupling, and on a rough k-mesh, the gap is about 1.9 eV.", "The anisotropy is for 0 K, and includes the dipolar energy. We haven't tested the orbital moments against measurements.", "The remaining notes are on the crystal's structure and ground state.", "In our tests on five chlorides and bromides, the gap in r²SCAN with a U was up to 1.5 eV too narrow. We have tested no fluoride, whose gap may be several eV too narrow.", "r²SCAN+U+rVV10 can choose the wrong magnetic order, or give one to a crystal that really has none."], "caution": "Some of these results are doubtful; see the notes after them.", "structure": {"cell": {"a": 10.682, "b": 6.545, "c": 3.861, "beta": 100.71}, "sites": [["In", "4i", 0.3352, 0, 0.3159], ["Cr", "2a", 0, 0, 0], ["F", "2c", 0, 0, 0.5], ["F", "8j", 0.1317, 0.2001, 0.071]], "relaxed_in": "r²SCAN+U+rVV10 (U = 1 eV on Cr)", "starting_structure": "a calculated one from the Alexandria database"}, "values": {"anisotropy_constant_MJ_per_m3": 0.011, "anisotropy_energy_meV_per_magnetic_atom": 0.0089, "easy_axis": "[0.09 1 −0.02]", "hard_axis": "[0.04 0.01 1]", "direction_is_clear_of_the_known_error": false, "orbital_moments_μB": {"spins along [0.09 1 −0.02]": {"Cr": -0.026}, "spins along [1 −0.22 0.23]": {"Cr": -0.026}}}, "ground_state": {"method": "r²SCAN+U+rVV10", "program": "dft", "energy_above_hull_meV_per_atom": 48, "magnetic_order": "antiferromagnetic"}, "notes_on_the_results": {"notes": ["In the calculated order, spins are opposed in all of the Cr–Cr pairs at 3.86 Å. The real crystal's pattern can be another.", "The easiest direction comes out as [0.09 1 −0.02]. Spins along [1 −0.22 0.23] cost 0.0089 meV per magnetic atom more, and along [0.04 0.01 1], the hardest, 0.0446. The barrier between the first two is K = 0.0107 MJ/m³, to within about 0.0001 from the k-points and their smearing. K is less than semilocal functionals usually miss by in an insulator, so which direction is easier isn't settled.", "In meV per magnetic atom, the energy along [1 −0.22 0.23] less that along [0.09 1 −0.02] is made of +0.0100 from spin–orbit coupling in second variation and −0.0011 from the dipolar fields between the atoms (without a sample's shape). Half the change in each element's spin–orbit energy is In −0.0046, Cr +0.0148, F −0.0002. That splits what two elements cause together equally between them, and would add up to the first part if second order were exact.", "Orbital moments are means over a site's atoms, projected on orthogonalised (Löwdin) atomic orbitals, in second variation, and positive where parallel to the atom's spin.", "The dipolar part is summed over the spin density of the run without spin–orbit coupling. It leaves out each atom's field on itself, taking an atom to be all the points that lie nearest to it. With touching spheres as the atoms, it would be +0.0012 meV per magnetic atom, in place of −0.0011.", "In its projected form, r²SCAN sees the spin density only along the direction that is being tested, so a tilt of the spins away from that direction has no exchange field.", "The finest k-mesh has 288 points, with a smearing of 0.05 eV. The directions are compared by their free energies at that smearing. The PAW data and the cutoff, of 627 eV, are the defaults of the DFT code.", "The remaining notes are on the crystal's structure and ground state.", "Another structure of this formula, one built by analogy with a form of In₂VF₅, in space group P-1, lies 34 meV per atom below the crystal."]}, "run_times": {"this_property": ["r²SCAN single point (16 atoms, 36 k-points, spin-polarised): 14 s on 4 vCPUs (Intel Xeon).", "NumPy and SciPy, dipolar sum over the spin density: 8 s on 4 vCPUs (Intel Xeon).", "r²SCAN single point with force-theorem magnetic anisotropy, continued from the converged state (16 atoms, 36 k-points, 288-point k-mesh for the non-self-consistent bands, spin-polarised): 3.8 min on 4 vCPUs (Intel Xeon).", "Together these used 17 vCPU-minutes."]}}